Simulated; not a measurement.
{"formula": "CaCd2P2", "space_group": "P-3m1", "property": "lattice thermal conductivity", "of": {"temperature_K": 300}, "method": {"name": "the phonons' Boltzmann equation with three-phonon, four-phonon and isotope scattering, and wave-like tunnelling between branches, on forces from r²SCAN", "program": "The DFT code, phono3py 4.13 and FourPhonon 1.3, with our own scripts for the force constants", "known_error": "In our test of r²SCAN near 300 K on 44 crystals that are bonded in three dimensions, it lay typically 13% above single crystals' measured values and 50% above polycrystals', and one in ten was off by a factor of 2."}, "notes": ["The conductivity is a mean over directions, for the perfect lattice as it is at 0 K, whether or not that survives to this temperature.", "The force constants were fitted to the forces in 114 randomly displaced supercells, with Born charges found by perturbation theory with r²SCAN.", "The strongest bonds set the cubic forces' share, which says little of a loosely held atom.", "The carriers' medians are weighted by the heat that each mode carries, and that of the free path needn't be the product of the other two. These medians follow whichever modes still carry the heat, so more scattering can raise them.", "Branches are counted from the lowest at each wavevector.", "The phonons' mesh has 2,601 wavevectors, and a listed mode's share of the heat is that of all its equivalent wavevectors together. The modes nearest Γ also stand for the longer waves that the mesh misses, so their shares, and those of the lowest frequencies, depend on the mesh.", "Tunnelling between branches is in the conductivity, and is left out of the shares of the heat and of the medians.", "The grains' walls are taken to scatter every phonon. The values by axis within one grain have the bulk crystal's tunnelling.", "Wavevectors q are in the reciprocal axes of the conventional cell.", "The remaining notes are on the crystal's structure and ground state.", "The gap in r²SCAN is typically 20 to 30% too narrow, by our tests."], "values": {"conductivity_W_per_m_K": 3.5, "conductivity_by_axis_W_per_m_K": {"a": 3.8, "b": 3.8, "c": 2.9}, "isotopically_pure_conductivity_W_per_m_K": 3.5, "conductivity_in_100_nm_grains_W_per_m_K": 2.0, "conductivity_by_axis_within_one_100_nm_grain_W_per_m_K": {"a": 2.2, "b": 2.2, "c": 1.6}, "frequency_below_which_heat_is_carried_in_100_nm_grains_cm-1": {"50%": 56, "90%": 168}, "percent_of_heat_by_the_lowest_three_branches_in_100_nm_grains": 71, "lattice_thermal_diffusivity_mm2_per_s": 2.0, "isochoric_heat_capacity_MJ_per_m3_K": 1.73, "heat_carriers": {"median_free_path_nm": 62, "median_speed_km_per_s": 2.6, "median_lifetime_ps": 21, "percent_of_heat_capacity_that_carries_half_the_heat": 0.48}, "frequency_below_which_heat_is_carried_cm-1": {"50%": 42, "90%": 98}, "percent_of_heat_by_frequency_cm-1": {"0 to 20": 8, "20 to 40": 40, "40 to 60": 24, "60 to 80": 12, "80 to 100": 6, "100 to 120": 1, "120 to 140": 0, "140 to 160": 2, "160 to 180": 1, "over 180": 5}, "percent_of_heat_by_branch": {"1": 20, "2": 28, "3": 34, "4": 4, "5": 4, "6": 2, "7 to 15": 8}, "modes_that_carry_the_most_heat": [{"branch": 3, "at": "q = (1/17, 0, 0)", "equivalent_wavevectors": 6, "frequency_cm-1": 26, "speed_km_per_s": 4.9, "lifetime_ps": 92, "percent_of_heat": 9.7}, {"branch": 2, "at": "q = (1/17, 0, 0)", "equivalent_wavevectors": 6, "frequency_cm-1": 15, "speed_km_per_s": 2.8, "lifetime_ps": 140, "percent_of_heat": 4.9}, {"branch": 3, "at": "q = (0, 0, 1/9)", "equivalent_wavevectors": 2, "frequency_cm-1": 23, "speed_km_per_s": 4.3, "lifetime_ps": 110, "percent_of_heat": 3.5}, {"branch": 3, "at": "q = (0, 1/17, 1/9)", "equivalent_wavevectors": 6, "frequency_cm-1": 34, "speed_km_per_s": 4.5, "lifetime_ps": 37, "percent_of_heat": 2.9}, {"branch": 2, "at": "q = (1/17, 0, 1/9)", "equivalent_wavevectors": 6, "frequency_cm-1": 21, "speed_km_per_s": 2.6, "lifetime_ps": 100, "percent_of_heat": 2.8}, {"branch": 1, "at": "q = (1/17, 0, 1/9)", "equivalent_wavevectors": 6, "frequency_cm-1": 21, "speed_km_per_s": 2.6, "lifetime_ps": 92, "percent_of_heat": 2.6}, {"branch": 1, "at": "q = (0, 1/17, 1/9)", "equivalent_wavevectors": 6, "frequency_cm-1": 20, "speed_km_per_s": 2.6, "lifetime_ps": 83, "percent_of_heat": 2.2}, {"branch": 3, "at": "q = (1/17, 1/17, 1/9)", "equivalent_wavevectors": 12, "frequency_cm-1": 49, "speed_km_per_s": 4.2, "lifetime_ps": 18, "percent_of_heat": 2.1}], "heat_capacity_weighted_anharmonic_linewidth_percent_of_frequency": 2.4, "cubic_forces_at_classical_thermal_displacements_percent_of_harmonic": 22, "four_phonon_percent_of_heat_carrying_phonons_scattering": 10, "tunnelling_percent_of_conductivity": 2}, "structure": {"cell": {"a": 4.288, "c": 7.043}, "sites": [["Ca", "1a", 0, 0, 0], ["Cd", "2d", "1/3", "2/3", 0.3617], ["P", "2d", "1/3", "2/3", 0.7592]], "relaxed_in": "r²SCAN", "starting_structure": "a measured one from the Crystallography Open Database"}, "ground_state": {"method": "r²SCAN", "program": "dft", "energy_above_hull_meV_per_atom": 0, "magnetic_order": "none"}, "notes_on_the_results": {"notes": ["The conductivity would be 12% higher without four-phonon scattering, and 1% lower in the relaxation-time approximation.", "Our own correction for the longest sound waves, which phono3py's mesh samples poorly, gives 14% of the conductivity.", "Tunnelling isn't calculated again for the mean values without four-phonon scattering, with one isotope of each element and in grains, but is held at 0.08 W/(m K).", "By the fitted force constants, the lowest optical mode at Γ is 77 cm⁻¹, moving the atoms mostly perpendicular to c, with 86% of its kinetic energy on Cd and 14% on P; and the lowest mode of the waves that double the cell, at A, is 53 cm⁻¹, moving the atoms mostly perpendicular to c, with 65% of its kinetic energy on Cd, 18% on P and 17% on Ca.", "A separate calculation of its harmonic spectrum, by frozen waves, found no imaginary mode at its own wavevectors."]}, "run_times": {"this_property": ["Drawing of randomly displaced supercells: 1 s on 4 vCPUs (Intel Xeon).", "r²SCAN single point, 106 runs: from 11 s (20 atoms, 2×2×2 k-mesh) to 39 s (30 atoms, 12 k-points) on 4 vCPUs (AMD EPYC), summing to 42 min.", "r²SCAN single point, 12 runs (30 atoms): from 10 s (16 k-points) to 23 s (3×3×3 k-mesh) on 16 vCPUs (AMD EPYC), summing to 3.2 min.", "r²SCAN DFPT permittivity and Born charges with their ground state (5 atoms, 243 k-points, further k-points of its own for the field's response): 20 s on 16 vCPUs (AMD EPYC).", "phono3py and FourPhonon, phonon Boltzmann transport with three-phonon scattering and randomly sampled four-phonon processes, after a fit of force constants to given forces (5 atoms, 2,601 three-phonon q-points): 3.6 min on 16 vCPUs (Intel Xeon).", "Together these used 4.7 vCPU-hours."]}}